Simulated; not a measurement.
{"formula": "Y3CuGeS7", "space_group": "P6_3", "property": "Seebeck coefficient against doping and temperature", "of": {"carriers": "electrons"}, "method": {"name": "Boltzmann equation at a constant relaxation time, on r²SCAN's bands with spin–orbit coupling", "program": "The DFT code and BoltzTraP2 26.3.1", "known_error": "In our only tests with gaps over 1 eV in r²SCAN, on three oxides and TiCoSb, whose gaps reach 2.2 eV, it fell short of all 14 measured coefficients, typically by a third. Our checks add no k-points between the lines that a note describes, so a value can occasionally be off by several times what they show, above all where many bands cross near an edge, as in a supercell."}, "notes": ["Each mass is that of one parabolic band with as many electrons and the same conductivity or Seebeck coefficient.", "The values without an axis are for grains of all orientations side by side.", "While one sign of carrier conducts, the coefficient depends on how the relaxation time changes with energy, and not on its length. The second set of values has scattering in proportion to the density of states, which in doped crystals missed measurements by more, nearly always falling short, and sometimes had the wrong sign.", "Doping only moves the Fermi level in the static crystal's bands, which is crude at 10²¹ per cm³. Phonon drag and polarons are left out, and whether the crystal can be so doped or so heated isn't calculated.", "The remaining notes are on the crystal's structure and ground state.", "r²SCAN puts Cu's and Ag's filled d levels too high, so such a compound's gap is typically 0.6 to 1.1 eV too narrow, and can close."], "structure": {"cell": {"a": 9.844, "c": 5.855}, "sites": [["Y", "6c", 0.1359, 0.3582, 0], ["Cu", "2a", 0, 0, 0.0673], ["Ge", "2b", "1/3", "2/3", 0.4185], ["S", "2b", "1/3", "2/3", 0.7929], ["S", "6c", 0.0987, 0.577, 0.2593], ["S", "6c", 0.1013, 0.2581, 0.5462]], "relaxed_in": "r²SCAN", "starting_structure": "a calculated one from the Materials Project"}, "values": {"net_doping_per_cm3": [1e+18, 1e+19, 1e+20, 1e+21], "seebeck_coefficient_microvolt_per_K": {"300 K": [-532, -336, -163, -69], "600 K": [-654, -457, -267, -106], "900 K": [-709, -511, -315, -130]}, "seebeck_coefficient_with_scattering_by_density_of_states_microvolt_per_K": {"300 K": [-467, -271, -93, -14], "600 K": [-565, -367, -177, -48], "900 K": [-630, -432, -239, -77]}, "seebeck_coefficient_by_axis_microvolt_per_K": {"a": {"300 K": [-524, -328, -153, -53], "600 K": [-635, -437, -247, -88], "900 K": [-690, -492, -297, -116]}, "c": {"300 K": [-538, -343, -171, -77], "600 K": [-667, -470, -280, -115], "900 K": [-720, -521, -325, -136]}}, "conductivity_over_relaxation_time_1e18_per_ohm_m_s": {"300 K": [0.036, 0.36, 3.3, 26], "600 K": [0.029, 0.29, 2.8, 22], "900 K": [0.023, 0.23, 2.2, 18]}, "conductivity_over_relaxation_time_by_axis_1e18_per_ohm_m_s": {"a": {"300 K": [0.024, 0.24, 2.2, 13], "600 K": [0.017, 0.17, 1.6, 11], "900 K": [0.012, 0.12, 1.2, 8.7]}, "c": {"300 K": [0.06, 0.59, 5.7, 51], "600 K": [0.052, 0.52, 5.1, 44], "900 K": [0.044, 0.44, 4.3, 37]}}, "undoped_seebeck_coefficient_microvolt_per_K": {"900 K": -696}, "undoped_seebeck_coefficient_with_scattering_by_density_of_states_microvolt_per_K": {"900 K": -768}, "undoped_seebeck_coefficient_by_axis_microvolt_per_K": {"a": {"900 K": -192}, "c": {"900 K": -1154}}, "undoped_conductivity_over_relaxation_time_1e18_per_ohm_m_s": {"900 K": 1.6e-05}, "undoped_conductivity_over_relaxation_time_by_axis_1e18_per_ohm_m_s": {"a": {"900 K": 1.2e-05}, "c": {"900 K": 2.6e-05}}, "undoped_carriers_of_each_sign_per_cm3": {"900 K": 540000000000000.0}, "fermi_level_above_the_conduction_band_bottom_eV": {"300 K": [-0.09, -0.03, 0.05, 0.18], "600 K": [-0.26, -0.14, -0.01, 0.16], "900 K": [-0.45, -0.27, -0.09, 0.13]}, "conductivity_mass_in_electron_masses": {"300 K": [0.79, 0.79, 0.84, 1.1], "600 K": [0.98, 0.98, 1.0, 1.3], "900 K": [1.2, 1.2, 1.3, 1.6]}, "seebeck_mass_in_electron_masses": {"300 K": [1.3, 1.4, 1.5, 2.4], "600 K": [1.7, 1.7, 1.8, 1.9], "900 K": [1.8, 1.8, 1.8, 1.7]}, "highest_power_factor_over_relaxation_time_1e10_W_per_m_K2_s": {"300 K": 14, "600 K": 28, "900 K": 34}, "doping_at_that_power_factor_per_cm3": {"300 K": 6e+20, "600 K": 5e+20, "900 K": 5e+20}, "seebeck_coefficient_at_that_power_factor_microvolt_per_K": {"300 K": -90, "600 K": -152, "900 K": -178}, "with_a_coefficient_of_at_least_100_microvolt_per_K": {"highest_power_factor_over_relaxation_time_1e10_W_per_m_K2_s": {"300 K": 13}, "doping_at_that_power_factor_per_cm3": {"300 K": 4e+20}, "seebeck_coefficient_at_that_power_factor_microvolt_per_K": {"300 K": -101}}, "gap_of_these_bands_eV": 2.11}, "ground_state": {"method": "r²SCAN", "program": "dft", "energy_above_hull_meV_per_atom": 0, "magnetic_order": "none"}, "notes_on_the_results": {"notes": ["The bands have a gap of 2.11 eV, against a gap of 2.13 eV without spin–orbit coupling.", "Within 0.3 eV of their bottom, the conduction bands have minima at a point near k = (0, 0, 0.33) (2 valleys), at K (2 valleys, 0.12 eV higher) and at H (2 valleys, 0.17 eV higher). Here k is in the reciprocal axes of the conventional cell. Valleys with a barrier of under 15 meV between them count as one. Where two bands cross, the interpolation can make the crossing look like a valley.", "The sums count the calculated bands' states within 1.2 eV of the band edges, with BoltzTraP2's limit on the Fermi function's argument (fd._FD_XMAX) set to 60. For the second set, our script finds the mean squared velocity at each energy in bins of 0.005 meV, on up to eight randomly shifted k-meshes.", "BoltzTraP2 interpolated the bands from 246 k-points that symmetry leaves distinct, and misses further points near the edges by about 2 meV. The crystal's lattice planes lie up to 8.5 Å apart, so each k-point near a band edge was put on a line of 16 across the zone, at right angles to those planes. As a check, the sums were repeated with lines of half as many, with other random shifts. That changes the given tables of Seebeck coefficients and conductivities by 3% or less, with a coefficient's size taken as at least 86 μV/K and at most 500.", "The undoped values hang on the gap, and the coefficient above all on the assumption that electrons and holes have the same relaxation time. At 900 K they hold only for a perfect crystal, since a real one's defects can outnumber so few carriers. At 300 and 600 K so few carriers cross the gap that they aren't given.", "The highest power factor is sought among the dopings of 10¹⁷ to 10²¹ per cm³ that give the coefficient the carriers' own sign, and leave the Fermi level within 0.5 eV of the gap. At 300 K its coefficient is under 100 μV/K in size, so the carriers' own conduction of heat would leave a poor thermoelectric."]}, "run_times": {"this_property": ["r²SCAN+SOC single point with band energies, 3 runs (24 atoms, 36 k-points): from 46 s (bands at 16 k-points) to 3.1 min (bands at 68 k-points) on 16 vCPUs (Intel Xeon), summing to 5.4 min.", "r²SCAN+SOC single point with band energies (24 atoms, 36 k-points, bands at 179 k-points): 6.1 min on 16 vCPUs (Intel Xeon).", "BoltzTraP2, band interpolation and Boltzmann transport, 2 runs (24 atoms, 38 bands): 35 s (142 irreducible k-points) and 36 s (246 irreducible k-points) on 4 vCPUs (AMD EPYC).", "BoltzTraP2, band interpolation and search for valleys (24 atoms, 38 bands, 73 irreducible k-points): 2 s on 4 vCPUs (AMD EPYC).", "Together these used 3.2 vCPU-hours."]}}